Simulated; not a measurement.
{"formula": "Ba2MgFe2B2P4O18", "space_group": "P1", "property": "refractive index and optical absorption", "method": {"name": "r²SCAN+U by independent particles, moved to HSE06's gap, without excitons, local fields, phonons or spin–orbit coupling", "program": "dft", "known_error": "We have no test on magnets, and in our tests on 54 other crystals with direct gaps over 1.2 eV, it missed the refractive index measured below the gap by 3% on average."}, "notes": ["In a magnet one shift for all transitions is crude, and those within an ion's own shell, which colour many such crystals, are missing.", "The onsets share the error of HSE06's gap. In our tests on 44 magnetic insulators of 3d metals, HSE06 missed the measured gap, mostly an edge of absorption, by 0.7 eV on average, and was usually too wide.", "Coordinates of k are in the reciprocal axes of the conventional cell.", "The remaining notes are on the crystal's structure and ground state.", "In our tests on oxides, the gap in r²SCAN with a U missed measured ones by 0.5 eV on average, and was about as often too wide as too narrow.", "r²SCAN+U can choose the wrong magnetic order, or give one to a crystal that really has none."], "caution": "Some of these results are doubtful; see the notes after them.", "structure": {"cell": {"a": 5.329, "b": 8.154, "c": 8.214, "alpha": 89.59, "beta": 87.66, "gamma": 80.48}, "sites": [["Ba", "1a", 0, 0, 0], ["Ba", "1a", 0.4444, 0.2388, 0.6248], ["Mg", "1a", 0.4607, 0.3186, 0.102], ["Fe", "1a", 0.2207, 0.6213, 0.3102], ["Fe", "1a", 0.9804, 0.9219, 0.52], ["B", "1a", 0.6078, 0.6641, 0.0547], ["B", "1a", 0.8362, 0.5755, 0.5726], ["P", "1a", 0.4982, 0.9347, 0.2516], ["P", "1a", 0.5194, 0.8225, 0.7483], ["P", "1a", 0.9257, 0.4184, 0.8805], ["P", "1a", 0.9403, 0.3085, 0.3673], ["O", "1a", 0.174, 0.3156, 0.9337], ["O", "1a", 0.1976, 0.3664, 0.3227], ["O", "1a", 0.2402, 0.8741, 0.2873], ["O", "1a", 0.274, 0.9292, 0.6962], ["O", "1a", 0.4566, 0.5595, 0.1284], ["O", "1a", 0.4553, 0.0712, 0.1212], ["O", "1a", 0.4573, 0.7682, 0.9256], ["O", "1a", 0.5909, 0.6614, 0.6452], ["O", "1a", 0.6142, 0.987, 0.4029], ["O", "1a", 0.6896, 0.7868, 0.1701], ["O", "1a", 0.7108, 0.3147, 0.889], ["O", "1a", 0.7354, 0.9251, 0.7432], ["O", "1a", 0.7555, 0.4555, 0.455], ["O", "1a", 0.8093, 0.2576, 0.2219], ["O", "1a", 0.855, 0.5811, 0.9803], ["O", "1a", 0.9844, 0.4689, 0.701], ["O", "1a", 0.9907, 0.1713, 0.4977], ["O", "1a", 0.9929, 0.6785, 0.4988]], "relaxed_in": "r²SCAN+U (U = 2.5 eV on Fe)", "starting_structure": "a calculated one from the Materials Project"}, "values": {"refractive_index_at_long_wavelengths": 1.69, "electronic_permittivity": 2.85, "refractive_index_at_589_nm": 1.7, "refractive_index_at_589_nm_by_polarisation": {"at 48° from c": 1.69, "at 35° from b": 1.71, "at 32° from a": 1.71}, "birefringence_at_long_wavelengths": 0.018, "birefringence_at_589_nm": 0.019, "abbe_number": 65, "onset_of_direct_absorption_at_1_per_μm_eV": 5.28, "onset_above_band_gap_eV": 1.33, "onset_of_direct_absorption_at_10_per_μm_eV": 6.91, "direct_absorption_at_589_nm_per_μm": 0, "efficiency_of_an_ideal_solar_cell_0.5_μm_thick_by_direct_absorption_percent": 0.0}, "ground_state": {"method": "r²SCAN+U", "program": "dft", "energy_above_hull_meV_per_atom": 10, "magnetic_order": "ferrimagnetic"}, "notes_on_the_results": {"notes": ["Every transition is moved up by 0.74 eV, which makes the least direct gap 4.30 eV, as in HSE06. The band gap in HSE06 is 3.96 eV, and without a phonon or the flip of a spin nothing is absorbed between the two.", "The transition across r²SCAN+U's least direct gap, at the zone-boundary point k = (0, 0.5, 0.5), is forbidden or nearly so: its Kane energy 2|p|²/m is under 0.01 eV. No transition at that point up to 3.0 eV higher has a mean Kane energy of 1 eV.", "Direct absorption that is under 1 per μm, but can still matter in a thick piece, begins at the least direct gap of 4.30 eV.", "Some polarisation reaches 1 per μm at 5.27 eV, but from 5.43 to 5.63 eV none does, and only at 5.91 eV do they all. The first polarisation lies at 5° from b and the last at 17° from a, 87° apart. In between, the strongest absorption falls back to 0.07 per μm, at 5.56 eV.", "Up to 11 eV, the mean ε₂, smoothed, has a peak of 0.54 at 7.0 eV.", "A weaker band lies below the main absorption, and the onset at 1 per μm may be either's."]}, "run_times": {"this_property": ["HSE06 single point with band energies (29 atoms, 18 k-points, bands at 6 k-points, spin-polarised): 3.3 min on 16 vCPUs (AMD EPYC).", "r²SCAN+U single point with independent-particle optics, 2 runs (29 atoms, 112 k-points, spin-polarised): 4.9 min (1 k-point for the optics, 68 empty bands) and 30 min (100 empty bands) on 16 vCPUs (AMD EPYC).", "Together these used 10 vCPU-hours."]}}